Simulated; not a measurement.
{"formula": "GaS", "space_group": "Pnnm", "property": "Bader charges", "method": {"name": "r²SCAN, with Bader's analysis of the density", "program": "our DFT code", "known_error": "In our tests on over 100 crystals, our DFT code's and VASP's mean charges of an element differed by 0.01 e in the median, and by about 0.3 e at most, in perchlorates, where our DFT code's match a calculation with all the electrons."}, "notes": ["A Bader charge is not an oxidation state: in a salt it's usually smaller, and in an alloy it also counts how the atoms share the space.", "Our own script averages the atoms' charges, and gives any maximum of the density on a bond between two like atoms of a non-metal or metalloid to those atoms.", "The remaining notes are on the crystal's structure and ground state.", "The gap in r²SCAN is typically 20 to 30% too narrow, by our tests."], "structure": {"cell": {"a": 5.473, "b": 9.137, "c": 3.653}, "sites": [["Ga", "4g", 0.079, 0.1258, 0], ["S", "4g", 0.1691, 0.6664, 0]], "relaxed_in": "r²SCAN", "starting_structure": "a calculated one from the Alexandria database"}, "values": {"mean_charges_e": {"Ga": 0.93, "S": -0.93}, "mean_basin_volumes_Å3": {"Ga": 16.6, "S": 29.1}}, "ground_state": {"method": "r²SCAN", "program": "our DFT code", "energy_above_hull_meV_per_atom": 66, "magnetic_order": "none"}, "notes_on_the_results": {"notes": ["The remaining notes are on the crystal's structure and ground state.", "The crystal lies 66 meV per atom above another structure of this formula, a measured one (COD 9008966) in space group P6_3/mmc."]}, "run_times": {"this_property": ["Our DFT code, r²SCAN single point with Bader charges (8 atoms, 210 k-points): 14 s on 4 vCPUs (AMD EPYC)."]}}